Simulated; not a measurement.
{"formula": "NaNbO3", "space_group": "R3c", "property": "band gap under pressure", "method": {"name": "r²SCAN, from cells of slightly less and more volume with the shape and atoms relaxed, at 0 K", "program": "dft", "known_error": "In our tests of r²SCAN on nine mostly stiff crystals without moments, the gap's dE/d ln V was on average 1.0 eV from the measured one and its dE/dP 7 meV per GPa, though a soft crystal's error per GPa can be many times that."}, "notes": ["The remaining notes are on the crystal's structure and ground state.", "In a wide-gap oxide of Ti, V, Nb, Ta, Mo or W, the gap in r²SCAN is typically 0 to 15% below the measured edge of absorption, by our tests."], "caution": "Some of these results are doubtful; see the notes after them.", "values": {"gap_slope_with_pressure_meV_per_GPa": null, "gap_slope_with_log_volume_eV": null, "least_direct_gap_slope_with_log_volume_eV": null, "hydrostatic_bulk_modulus_GPa": 119}, "measured": ["Measured on NaNbO3 (Pbcm): bulk modulus 157.5 GPa (298 K)."], "structure": {"cell": {"a": 5.488, "c": 13.77}, "sites": [["Na", "6a", 0, 0, 0], ["Nb", "6a", 0, 0, 0.2396], ["O", "18b", 0.0988, 0.3366, 0.3066]], "relaxed_in": "r²SCAN", "starting_structure": "a measured one from the Crystallography Open Database"}, "ground_state": {"method": "r²SCAN", "program": "dft", "energy_above_hull_meV_per_atom": 0, "band_gap_eV": 3.33, "magnetic_order": "none"}, "notes_on_the_results": {"notes": ["With 2% less and more volume (steps of 0.02 in ln V), and the shape and atoms relaxed, the pressure changes by +2.53 and −2.23 GPa, which is a bulk modulus of 119 GPa. Each 1% of volume changes a by 0.31% and c by 0.38%.", "The r²SCAN gap changes by +9 meV when squeezed and by +3 meV when stretched. Those make no single slope. The squeezed side alone gives a dE/d ln V of −0.47 eV and the stretched side 0.17, and neither counts as a result.", "The least direct gap changes by +9 meV when squeezed and by +3 meV when stretched. Those make no single slope. The squeezed side alone gives a dE/d ln V of −0.47 eV and the stretched side 0.17, and neither counts as a result."]}, "run_times": {"this_property": ["r²SCAN relaxation in a fixed cell, 5 runs (10 atoms, 7×7×7 k-mesh): from 5 s (1 step) to 13 s (5 steps) on 16 vCPUs (AMD EPYC), summing to 44 s.", "r²SCAN single point with band energies, 3 runs (10 atoms, bands at 39 k-points): from 9 s (108 k-points) to 9 s (4×4×4 k-mesh) on 4 vCPUs (AMD EPYC), summing to 27 s.", "Together these used 14 vCPU-minutes."]}}